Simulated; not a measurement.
{"series": "A film of tetragonal (P4mm) PbZr₀.₅Ti₀.₅O₃ (001), 17 cation planes thick, at the polar bulk's lattice, between Cr(001) electrodes", "what_changes": "the film's endings", "about": "These values are gathered from the members' own records, and the series may have further members that aren't given here. A pair of members is compared in the methods that have both. The methods disagree on it if two put it in opposite orders, each by more than any stated margin, and it's otherwise too close to tell if one is within that margin. Signs are counted likewise. A percentage is null where the mean size is within the margin. Agreement between methods doesn't show that they're right.", "quantities": [{"quantity": "the electron barrier at the top electrode, with the polarisation pointing towards it, with HSE06's band edges, in eV", "methods_and_checks": ["Each is a shorted, periodic stack at 0 K, relaxed in r²SCAN+rVV10 in VASP from one domain, with interfaces that the learned potential PET-MAD proposed. The other methods are single points on that structure. The electrodes are strained onto the film, by amounts and in cells that can differ between members. An alloy is one ordered arrangement. A stack with an electrode of pure Fe, Co or Ni has collinear spin, and any other has no spin, even if it's magnetic. A barrier is the distance from the Fermi level to the film's band edge, extrapolated to its outermost cations along the straight line of the electrostatic potential at its middle's atoms, whose slope is the field. In a polar (001) fluorite that line is fitted with a tail from each face, which falls to 31% a plane, so its field is the one that the middle would have without the faces' distortions. The values with HSE06's edges are r²SCAN+rVV10's, moved by HSE06's shift of the edge in the film's bulk, so for one bulk their changes are r²SCAN+rVV10's own. These ideal interfaces miss our marks against measured ones, which are rough, oxidised and full of defects. Our 52 barriers with HSE06's edges are a mean of 0.6 eV (28%) off, counting three that we couldn't calculate as wholly wrong, and their changes between electrodes 0.47 eV (94%), with 71% of signs right. In GaN the Fermi level always came out too near the valence band, by up to 1.2 eV. In our own tests, HSE06 in the whole stack differed from its edges alone by a mean of 0.15 eV, and by up to 0.7 (25%). An electrode twice as thick moved two stacks' barriers by up to 0.07 eV (3%), and Quantum ESPRESSO matched VASP's PBEsol barriers to a mean of 0.01 eV (under 1%). Faces of nearly the same energy can have very different barriers, and the search can miss a lower one. Between HfO₂, Hf₀.₅Zr₀.₅O₂ and ZrO₂ on one electrode, beyond the usual shift between those films, 30% of the barriers differed by over 0.25 eV (14% of their mean), and the worst by 2.5 eV, which can reverse the change on switching. So such a difference may come from the face that was found, and not from the film or electrode."]}, {"quantity": "the electron barrier at the top electrode, with the polarisation pointing towards it, in eV", "methods_and_checks": ["Each is a shorted, periodic stack at 0 K, relaxed in r²SCAN+rVV10 in VASP from one domain, with interfaces that the learned potential PET-MAD proposed. The other methods are single points on that structure. The electrodes are strained onto the film, by amounts and in cells that can differ between members. An alloy is one ordered arrangement. A stack with an electrode of pure Fe, Co or Ni has collinear spin, and any other has no spin, even if it's magnetic. A barrier is the distance from the Fermi level to the film's band edge, extrapolated to its outermost cations along the straight line of the electrostatic potential at its middle's atoms, whose slope is the field. In a polar (001) fluorite that line is fitted with a tail from each face, which falls to 31% a plane, so its field is the one that the middle would have without the faces' distortions. These ideal interfaces miss our marks against measured ones, which are rough, oxidised and full of defects. Our 52 barriers with HSE06's edges are a mean of 0.6 eV (28%) off, counting three that we couldn't calculate as wholly wrong, and their changes between electrodes 0.47 eV (94%), with 71% of signs right. In GaN the Fermi level always came out too near the valence band, by up to 1.2 eV. In our own tests, HSE06 in the whole stack differed from its edges alone by a mean of 0.15 eV, and by up to 0.7 (25%). An electrode twice as thick moved two stacks' barriers by up to 0.07 eV (3%), and Quantum ESPRESSO matched VASP's PBEsol barriers to a mean of 0.01 eV (under 1%). Faces of nearly the same energy can have very different barriers, and the search can miss a lower one. Between HfO₂, Hf₀.₅Zr₀.₅O₂ and ZrO₂ on one electrode, beyond the usual shift between those films, 30% of the barriers differed by over 0.25 eV (14% of their mean), and the worst by 2.5 eV, which can reverse the change on switching. So such a difference may come from the face that was found, and not from the film or electrode."], "members": [{"member": "ending in (Zr,Ti)O₂", "note": "It has doubts on the k-mesh and spin. ", "r²SCAN+rVV10": -0.07, "PBEsol": -0.1, "RPBE": -0.1}, {"member": "ending in PbO", "note": "Symmetry holds its faces, which may be at a saddle point. It has doubts on spin, carriers that may spill into the film in r²SCAN+rVV10 and a barrier that electrons in the film probably pin.", "PBEsol": 0.23, "LDA": 0.2, "RPBE": 0.23}]}, {"quantity": "the electron barrier at the top electrode, with the polarisation pointing away from it, with HSE06's band edges, in eV", "methods_and_checks": ["Each is a shorted, periodic stack at 0 K, relaxed in r²SCAN+rVV10 in VASP from one domain, with interfaces that the learned potential PET-MAD proposed. The other methods are single points on that structure. The electrodes are strained onto the film, by amounts and in cells that can differ between members. An alloy is one ordered arrangement. A stack with an electrode of pure Fe, Co or Ni has collinear spin, and any other has no spin, even if it's magnetic. A barrier is the distance from the Fermi level to the film's band edge, extrapolated to its outermost cations along the straight line of the electrostatic potential at its middle's atoms, whose slope is the field. In a polar (001) fluorite that line is fitted with a tail from each face, which falls to 31% a plane, so its field is the one that the middle would have without the faces' distortions. The values with HSE06's edges are r²SCAN+rVV10's, moved by HSE06's shift of the edge in the film's bulk, so for one bulk their changes are r²SCAN+rVV10's own. These ideal interfaces miss our marks against measured ones, which are rough, oxidised and full of defects. Our 52 barriers with HSE06's edges are a mean of 0.6 eV (28%) off, counting three that we couldn't calculate as wholly wrong, and their changes between electrodes 0.47 eV (94%), with 71% of signs right. In GaN the Fermi level always came out too near the valence band, by up to 1.2 eV. In our own tests, HSE06 in the whole stack differed from its edges alone by a mean of 0.15 eV, and by up to 0.7 (25%). An electrode twice as thick moved two stacks' barriers by up to 0.07 eV (3%), and Quantum ESPRESSO matched VASP's PBEsol barriers to a mean of 0.01 eV (under 1%). Faces of nearly the same energy can have very different barriers, and the search can miss a lower one. Between HfO₂, Hf₀.₅Zr₀.₅O₂ and ZrO₂ on one electrode, beyond the usual shift between those films, 30% of the barriers differed by over 0.25 eV (14% of their mean), and the worst by 2.5 eV, which can reverse the change on switching. So such a difference may come from the face that was found, and not from the film or electrode."], "members": [{"member": "ending in (Zr,Ti)O₂", "note": "It has doubts on the k-mesh and spin. ", "HSE06's edges on r²SCAN+rVV10's line-up": 0.96}, {"member": "ending in PbO", "note": "Symmetry holds its faces, which may be at a saddle point. It has doubts on spin, carriers that may spill into the film in r²SCAN+rVV10 and a barrier that electrons in the film probably pin.", "HSE06's edges on r²SCAN+rVV10's line-up": 0.42}]}, {"quantity": "the electron barrier at the top electrode, with the polarisation pointing away from it, in eV", "methods_and_checks": ["Each is a shorted, periodic stack at 0 K, relaxed in r²SCAN+rVV10 in VASP from one domain, with interfaces that the learned potential PET-MAD proposed. The other methods are single points on that structure. The electrodes are strained onto the film, by amounts and in cells that can differ between members. An alloy is one ordered arrangement. A stack with an electrode of pure Fe, Co or Ni has collinear spin, and any other has no spin, even if it's magnetic. A barrier is the distance from the Fermi level to the film's band edge, extrapolated to its outermost cations along the straight line of the electrostatic potential at its middle's atoms, whose slope is the field. In a polar (001) fluorite that line is fitted with a tail from each face, which falls to 31% a plane, so its field is the one that the middle would have without the faces' distortions. These ideal interfaces miss our marks against measured ones, which are rough, oxidised and full of defects. Our 52 barriers with HSE06's edges are a mean of 0.6 eV (28%) off, counting three that we couldn't calculate as wholly wrong, and their changes between electrodes 0.47 eV (94%), with 71% of signs right. In GaN the Fermi level always came out too near the valence band, by up to 1.2 eV. In our own tests, HSE06 in the whole stack differed from its edges alone by a mean of 0.15 eV, and by up to 0.7 (25%). An electrode twice as thick moved two stacks' barriers by up to 0.07 eV (3%), and Quantum ESPRESSO matched VASP's PBEsol barriers to a mean of 0.01 eV (under 1%). Faces of nearly the same energy can have very different barriers, and the search can miss a lower one. Between HfO₂, Hf₀.₅Zr₀.₅O₂ and ZrO₂ on one electrode, beyond the usual shift between those films, 30% of the barriers differed by over 0.25 eV (14% of their mean), and the worst by 2.5 eV, which can reverse the change on switching. So such a difference may come from the face that was found, and not from the film or electrode."], "members": [{"member": "ending in (Zr,Ti)O₂", "note": "It has doubts on the k-mesh and spin. ", "r²SCAN+rVV10": 0.65, "PBEsol": 0.47, "LDA": 0.44, "RPBE": 0.52}, {"member": "ending in PbO", "note": "Symmetry holds its faces, which may be at a saddle point. It has doubts on spin, carriers that may spill into the film in r²SCAN+rVV10 and a barrier that electrons in the film probably pin.", "r²SCAN+rVV10": 0.12, "PBEsol": 0.14, "RPBE": 0.12}]}, {"quantity": "the upward polarisation in the film's middle, as a share of the bulk's at the same strain, after relaxing from the upward state", "methods_and_checks": ["Each is a shorted, periodic stack at 0 K, relaxed in r²SCAN+rVV10 in VASP from one domain, with interfaces that the learned potential PET-MAD proposed. The other methods are single points on that structure. The electrodes are strained onto the film, by amounts and in cells that can differ between members. An alloy is one ordered arrangement. A stack with an electrode of pure Fe, Co or Ni has collinear spin, and any other has no spin, even if it's magnetic. The barriers' changes on switching also miss our mark. Eight are a mean of 0.7 eV (130%) from measured ones, which is worse than guessing no change. SrRuO₃'s screening length on BaTiO₃ is 2.1 and 3.4 times two measured ones. An electrode twice as thick moved two stacks' changes by 0.05 eV (14 and 10%). Faces of nearly the same energy can have very different barriers, and the search can miss a lower one. Between HfO₂, Hf₀.₅Zr₀.₅O₂ and ZrO₂ on one electrode, beyond the usual shift between those films, 30% of the barriers differed by over 0.25 eV (14% of their mean), and the worst by 2.5 eV, which can reverse the change on switching. So such a difference may come from the face that was found, and not from the film or electrode."], "members": [{"member": "ending in (Zr,Ti)O₂", "note": "It has doubts on the k-mesh and spin. ", "r²SCAN+rVV10": 0.95}, {"member": "ending in PbO", "note": "Symmetry holds its faces, which may be at a saddle point. It has doubts on spin, carriers that may spill into the film in r²SCAN+rVV10 and a barrier that electrons in the film probably pin.", "r²SCAN+rVV10": 1.02}]}, {"quantity": "the top electrode's electron barrier with the polarisation pointing away from it, less that with it pointing towards it, in eV", "methods_and_checks": ["Each is a shorted, periodic stack at 0 K, relaxed in r²SCAN+rVV10 in VASP from one domain, with interfaces that the learned potential PET-MAD proposed. The other methods are single points on that structure. The electrodes are strained onto the film, by amounts and in cells that can differ between members. An alloy is one ordered arrangement. A stack with an electrode of pure Fe, Co or Ni has collinear spin, and any other has no spin, even if it's magnetic. A barrier is the distance from the Fermi level to the film's band edge, extrapolated to its outermost cations along the straight line of the electrostatic potential at its middle's atoms, whose slope is the field. In a polar (001) fluorite that line is fitted with a tail from each face, which falls to 31% a plane, so its field is the one that the middle would have without the faces' distortions. A cubic electrode on a perovskite starts from one registry in both polarities, and otherwise each polarity has its own lowest interfaces. A change in their bonding can outweigh the imperfect screening, and reverse the sign. The barriers' changes on switching also miss our mark. Eight are a mean of 0.7 eV (130%) from measured ones, which is worse than guessing no change. SrRuO₃'s screening length on BaTiO₃ is 2.1 and 3.4 times two measured ones. An electrode twice as thick moved two stacks' changes by 0.05 eV (14 and 10%). Faces of nearly the same energy can have very different barriers, and the search can miss a lower one. Between HfO₂, Hf₀.₅Zr₀.₅O₂ and ZrO₂ on one electrode, beyond the usual shift between those films, 30% of the barriers differed by over 0.25 eV (14% of their mean), and the worst by 2.5 eV, which can reverse the change on switching. So such a difference may come from the face that was found, and not from the film or electrode."]}, {"quantity": "the top electrode's effective screening length, in Å", "methods_and_checks": ["Each is a shorted, periodic stack at 0 K, relaxed in r²SCAN+rVV10 in VASP from one domain, with interfaces that the learned potential PET-MAD proposed. The other methods are single points on that structure. The electrodes are strained onto the film, by amounts and in cells that can differ between members. An alloy is one ordered arrangement. A stack with an electrode of pure Fe, Co or Ni has collinear spin, and any other has no spin, even if it's magnetic. A barrier is the distance from the Fermi level to the film's band edge, extrapolated to its outermost cations along the straight line of the electrostatic potential at its middle's atoms, whose slope is the field. In a polar (001) fluorite that line is fitted with a tail from each face, which falls to 31% a plane, so its field is the one that the middle would have without the faces' distortions. The effective screening length is ε₀ times the barrier's change on switching, over the displacement field's. A cubic electrode on a perovskite starts from one registry in both polarities, and otherwise each polarity has its own lowest interfaces. A change in their bonding can outweigh the imperfect screening, and reverse the sign. The barriers' changes on switching also miss our mark. Eight are a mean of 0.7 eV (130%) from measured ones, which is worse than guessing no change. SrRuO₃'s screening length on BaTiO₃ is 2.1 and 3.4 times two measured ones. An electrode twice as thick moved two stacks' changes by 0.05 eV (14 and 10%). Faces of nearly the same energy can have very different barriers, and the search can miss a lower one. Between HfO₂, Hf₀.₅Zr₀.₅O₂ and ZrO₂ on one electrode, beyond the usual shift between those films, 30% of the barriers differed by over 0.25 eV (14% of their mean), and the worst by 2.5 eV, which can reverse the change on switching. So such a difference may come from the face that was found, and not from the film or electrode."]}, {"quantity": "the field along the polarisation, in MV/cm", "methods_and_checks": ["Each is a shorted, periodic stack at 0 K, relaxed in r²SCAN+rVV10 in VASP from one domain, with interfaces that the learned potential PET-MAD proposed. The other methods are single points on that structure. The electrodes are strained onto the film, by amounts and in cells that can differ between members. An alloy is one ordered arrangement. A stack with an electrode of pure Fe, Co or Ni has collinear spin, and any other has no spin, even if it's magnetic. A barrier is the distance from the Fermi level to the film's band edge, extrapolated to its outermost cations along the straight line of the electrostatic potential at its middle's atoms, whose slope is the field. In a polar (001) fluorite that line is fitted with a tail from each face, which falls to 31% a plane, so its field is the one that the middle would have without the faces' distortions. A cubic electrode on a perovskite starts from one registry in both polarities, and otherwise each polarity has its own lowest interfaces. A change in their bonding can outweigh the imperfect screening, and reverse the sign. The barriers' changes on switching also miss our mark. Eight are a mean of 0.7 eV (130%) from measured ones, which is worse than guessing no change. SrRuO₃'s screening length on BaTiO₃ is 2.1 and 3.4 times two measured ones. An electrode twice as thick moved two stacks' changes by 0.05 eV (14 and 10%). Faces of nearly the same energy can have very different barriers, and the search can miss a lower one. Between HfO₂, Hf₀.₅Zr₀.₅O₂ and ZrO₂ on one electrode, beyond the usual shift between those films, 30% of the barriers differed by over 0.25 eV (14% of their mean), and the worst by 2.5 eV, which can reverse the change on switching. So such a difference may come from the face that was found, and not from the film or electrode."]}]}